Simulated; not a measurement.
{"formula": "Ce2Ni3CuSi4", "space_group": "P-4m2", "property": "Bader charges", "method": {"name": "r²SCAN, with Bader's analysis of the density", "program": "our DFT code", "known_error": "In our tests on over 100 crystals, our DFT code's and VASP's mean charges of an element differed by 0.01 e in the median, and by about 0.3 e at most, in perchlorates, where our DFT code's match a calculation with all the electrons."}, "notes": ["Sites are numbered by element in the order of the structure's list, and are given only where an element's atoms differ by 0.05 e or more.", "A Bader charge is not an oxidation state: in a salt it's usually smaller, and in an alloy it also counts how the atoms share the space.", "Our own script averages the atoms' charges, and gives any maximum of the density on a bond between two like atoms of a non-metal or metalloid to those atoms.", "Electrons between the atoms, as in an electride, count as an atom's unless the density has a maximum there.", "The remaining notes are on the crystal's structure and ground state.", "r²SCAN leaves the 4f electron of trivalent Ce at the Fermi level, which can make an insulator a metal. A partly filled 4f shell has several states in r²SCAN, and a calculation can end in one that is up to 0.1 eV per atom above the lowest."], "caution": "The crystal's structure or ground state is in some doubt; see the notes after the results.", "structure": {"cell": {"a": 4.03, "c": 9.502}, "sites": [["Ce", "2g", 0, 0.5, 0.2518], ["Ni", "1a", 0, 0, 0], ["Ni", "2g", 0, 0.5, 0.6214], ["Cu", "1b", 0.5, 0.5, 0], ["Si", "1c", 0.5, 0.5, 0.5], ["Si", "1d", 0, 0, 0.5], ["Si", "2g", 0, 0.5, 0.8679]], "relaxed_in": "r²SCAN", "starting_structure": "a calculated one from the Alexandria database"}, "values": {"mean_charges_e": {"Ce": 1.53, "Ni": -0.75, "Cu": -0.36, "Si": -0.11}, "charges_of_unlike_sites_e": {"Ni1": -0.51, "Ni2": -0.87, "Si1": 0.07, "Si2": 0.07, "Si3": -0.29}, "mean_basin_volumes_Å3": {"Ce": 18.6, "Ni": 14.4, "Cu": 13.6, "Si": 15.1}}, "ground_state": {"method": "r²SCAN", "program": "our DFT code", "energy_above_hull_meV_per_atom": 3, "magnetic_order": "antiferromagnetic"}, "repeats": [{"of": "Bader's analysis", "report": ["VASP has no result, since this run didn't finish."]}], "notes_on_the_results": {"notes": ["The remaining notes are on the crystal's structure and ground state.", "Only some starts reach its moments, and DFT often gives such a metal moments that the real one lacks, so this one's may not be real."]}, "run_times": {"this_property": ["Our DFT code, r²SCAN single point with Bader charges (20 atoms, 288 k-points, spin-polarised): 4.0 min on 16 vCPUs (AMD EPYC)."]}}